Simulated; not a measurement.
{"formula": "Rb2VO2F3", "space_group": "Pnma", "property": "spin–orbit splittings at the band edges", "method": {"name": "r²SCAN with spin–orbit coupling", "program": "dft", "known_error": "In our tests on 11 semiconductors with no atom heavier than tellurium, r²SCAN's split-off energies were typically 5% under the measured ones (in Carrier and Wei, arXiv:cond-mat/0403409), while its gaps are usually too narrow, and its spin splittings have had only one test against measurement (Sakano et al., arXiv:1205.3005)."}, "notes": ["The bands, and so the gap, were made self-consistent with spin–orbit coupling, with no atom moved.", "The crystal has an inversion, which with time reversal keeps every level twofold, so no band's spins are split.", "The remaining notes are on the crystal's structure and ground state.", "In a chromate or an alkali metal's vanadate, the gap in r²SCAN can be too wide, as four were by 15 to 23% in our tests."], "structure": {"cell": {"a": 7.551, "b": 5.813, "c": 11.807}, "sites": [["Rb", "4c", 0.0218, 0.25, 0.2169], ["Rb", "4c", 0.3203, 0.25, 0.9125], ["V", "4c", 0.3063, 0.25, 0.5728], ["O", "8d", 0.1901, 0.0297, 0.6157], ["F", "4a", 0, 0, 0], ["F", "4c", 0.2284, 0.25, 0.4206], ["F", "4c", 0.4759, 0.25, 0.6871]], "relaxed_in": "r²SCAN", "starting_structure": "a guess, made by putting other elements into another crystal's structure, and relaxing or resizing it with learned potentials"}, "values": {"r²SCAN_gap_without_the_coupling_eV": 3.42, "r²SCAN_gap_with_the_coupling_eV": 3.42, "valence_top_at": "Γ", "conduction_bottom_at": "Γ", "valence_spin_splitting_meV": 0, "valence_spin_splitting_coefficient_α_eV_Å": 0, "conduction_spin_splitting_meV": 0, "conduction_spin_splitting_coefficient_α_eV_Å": 0}, "ground_state": {"method": "r²SCAN", "program": "dft", "energy_above_hull_meV_per_atom": 0, "magnetic_order": "none"}, "notes_on_the_results": {"notes": ["Without the coupling, neither edge is a threefold level that lies clear of the other bands, so no split-off energy is given."]}, "run_times": {"this_property": ["r²SCAN+SOC single point with band energies (32 atoms, 16 k-points, with a search for the band edges over many further k-points): 16 s on 16 vCPUs (AMD EPYC)."]}}